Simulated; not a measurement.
{"formula": "CoMoSeO6", "space_group": "P2_12_12", "property": "magnetic ground state among collinear orders", "method": {"name": "r²SCAN+U+rVV10 (U = 2.3 eV on Co and 2.7 eV on Mo)", "program": "dft", "known_error": "On oxides and halides with a U in our tests, it told rightly whether a magnet has a net moment or is an antiferromagnet in 158 of 184, missed measured ordered moments by 0.3 μB on average, and gave an order to 10 of 11 that really have none. Its competing phases and elements may have used any of our builds. Put on one zero, their energies agreed within 0.13 meV per atom in nine of ten, but about one magnetic run in fifty ended in another state."}, "notes": ["The moments are spins alone, and a site's is that within a sphere whose radius is about 0.4 of its atom's shortest bond.", "In our tests on oxides, the gap in r²SCAN with a U missed measured ones by 0.5 eV on average, and was about as often too wide as too narrow."], "caution": "Some of these results are doubtful; see the notes after them.", "structure": {"cell": {"a": 4.942, "b": 5.094, "c": 8.712}, "sites": [["Co", "2a", 0, 0, 0.0267], ["Mo", "2b", 0, 0.5, 0.6807], ["Se", "2b", 0, 0.5, 0.2333], ["O", "4c", 0.1692, 0.2853, 0.5661], ["O", "4c", 0.2075, 0.6721, 0.1095], ["O", "4c", 0.2469, 0.1921, 0.2047]], "relaxed_in": "r²SCAN+U+rVV10 (U = 2.3 eV on Co and 2.7 eV on Mo)", "starting_structure": "a calculated one from the Open Quantum Materials Database"}, "values": {"magnetic_order": "antiferromagnetic", "kind_of_order_is_decided_in_this_method": true, "net_moment_μB_per_formula_unit": 0.0, "site_moments_μB": {"Co": [2.61, -2.61]}, "list_of_orders": [{"order": "the ground state's order (spins opposed in all of the Co–Co pairs at 3.58 Å, none at 4.94 Å and none at 8.71 Å)", "energy_meV_per_magnetic_atom": -10.6}, {"order": "spins opposed in all of the Co–Co pairs at 3.58 Å, none at 4.94 Å and all at 8.71 Å", "energy_meV_per_magnetic_atom": -10.6}, {"order": "spins opposed in half of the Co–Co pairs at 3.58 Å, all at 4.94 Å and all at 8.71 Å", "energy_meV_per_magnetic_atom": -6.3}, {"order": "spins opposed in half of the Co–Co pairs at 3.58 Å, all at 4.94 Å and none at 8.71 Å", "energy_meV_per_magnetic_atom": -6.3}, {"order": "parallel spins", "energy_meV_per_magnetic_atom": 0}]}, "ground_state": {"method": "r²SCAN+U+rVV10", "program": "dft", "energy_above_hull_meV_per_atom": 45}, "notes_on_the_results": {"notes": ["By their coarse meshes of k-points, the list's energies can be several meV off.", "Spins are opposed in all of the Co–Co pairs at 3.58 Å and in none at 4.94 Å. The spins form alternating (010) layers, 2.5 Å apart.", "This is the lowest state found from 11 collinear starts. The list's distances and energies, per Co, are from rougher runs with fewer k-points, on the structure relaxed from parallel spins. With the two compared states relaxed and with the full k-points, this state lies 10.7 meV per Co below parallel spins. The list leaves out further states, from −6.0 up.", "The electrons with a U may settle in several states, and this is the lowest that a search found in this cell."]}}